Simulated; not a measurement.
{"formula": "KFe2VCl8", "space_group": "P-1", "property": "magnetic ground state among collinear orders", "method": {"name": "r²SCAN+U+rVV10 (U = 2.5 eV on Fe and 1 eV on V)", "program": "dft", "known_error": "On oxides and halides with a U in our tests, it told rightly whether a magnet has a net moment or is an antiferromagnet in 158 of 184, missed measured ordered moments by 0.3 μB on average, and gave an order to 10 of 11 that really have none. Its competing phases and elements may have used any of our builds. Put on one zero, their energies agreed within 0.13 meV per atom in nine of ten, but about one magnetic run in fifty ended in another state."}, "notes": ["The moments are spins alone, and a site's is that within a sphere whose radius is about 0.4 of its atom's shortest bond.", "A label such as Cl2 counts that element's sites, in the structure's order.", "The crystal's structure is within 0.1 Å of space group C2/m.", "In our tests on five chlorides and bromides, the gap in r²SCAN with a U was up to 1.5 eV too narrow.", "With a U, an order of the d orbitals can distort a crystal far more than it really does."], "caution": "Some of these results are doubtful; see the notes after them.", "structure": {"cell": {"a": 6.028, "b": 6.079, "c": 8.804, "alpha": 85.43, "beta": 85.04, "gamma": 69.63}, "sites": [["K", "1a", 0, 0, 0], ["Fe", "2i", 0.3665, 0.369, 0.2841], ["V", "1b", 0, 0, 0.5], ["Cl", "2i", 0.2143, 0.7296, 0.6967], ["Cl", "2i", 0.2378, 0.2347, 0.5184], ["Cl", "2i", 0.2655, 0.7851, 0.3034], ["Cl", "2i", 0.3164, 0.3106, 0.0454]], "relaxed_in": "r²SCAN+U+rVV10 (U = 2.5 eV on Fe and 1 eV on V)", "starting_structure": "a calculated one from the Alexandria database"}, "values": {"magnetic_order": "antiferromagnetic", "kind_of_order_is_decided_in_this_method": false, "net_moment_μB_per_formula_unit": 0.0, "site_moments_μB": {"Fe": [3.45, -3.45], "V": [1.73, -1.73], "Cl2": [0.04, -0.04], "Cl4": [0.06, -0.06], "Cl3": [0.04, -0.04]}, "list_of_orders": [{"order": "the ground state's order (spins opposed in all of the Fe–V pairs at 3.95 Å, all at 4.23 Å and all of the Fe–Fe pairs at 5.41 Å)", "energy_meV_per_magnetic_atom": -10.3}, {"order": "Fe opposed to V (spins opposed in all of the Fe–V pairs at 3.95 Å, all at 4.23 Å and none of the Fe–Fe pairs at 5.41 Å)", "energy_meV_per_magnetic_atom": -10.1}, {"order": "spins opposed in all of the Fe–V pairs at 3.95 Å, half at 4.23 Å and all of the Fe–Fe pairs at 5.41 Å", "energy_meV_per_magnetic_atom": -10.0}, {"order": "parallel spins", "energy_meV_per_magnetic_atom": 0}]}, "ground_state": {"method": "r²SCAN+U+rVV10", "program": "dft", "energy_above_hull_meV_per_atom": 82}, "notes_on_the_results": {"notes": ["By their coarse meshes of k-points, the list's energies can be several meV off.", "The crystal's relaxation began in space group C2/m with 12 atoms in the primitive cell, and didn't keep that symmetry.", "The magnetic order is undecided, since the lowest states are too close to rank with confidence. One of them has a net moment of 6.0 μB per formula unit, and the values are for another. Spins are opposed in all of the Fe–V pairs at 3.95 Å and in all at 4.22 Å. The spins form alternating (001) layers, 1.9 to 5.0 Å apart.", "This is the lowest state found from 18 collinear starts. The list's distances and energies, per Fe or V atom, are from rougher runs with fewer k-points, on the structure relaxed from parallel spins. With the two compared states relaxed and with the full k-points, this state lies 11.1 meV per Fe or V atom below parallel spins. The list leaves out further states, from −10.0 up.", "The electrons with a U may settle in several states, and this is the lowest that a search found in this cell. The orbitals with a U have less symmetry than the starting structure, and the atoms were free to follow."]}}